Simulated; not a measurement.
{"formula": "In2PoS2", "space_group": "I4_1md", "property": "effective masses", "method": {"name": "r²SCAN+rVV10 without spin–orbit coupling or phonons, as the bare bands' conductivity masses, averaged over each edge's carriers at 300 K", "program": "The DFT code and BoltzTraP2 26.3.1"}, "notes": ["A carrier's mass is the harmonic mean over directions.", "The distance to the next band is the least at one k-point, among the states within 0.1 eV of the edge.", "Spin–orbit coupling on its heavy atoms can change the masses markedly.", "Spin–orbit coupling splits a degenerate valence top, and can make the holes' density-of-states mass lighter.", "The remaining notes are on the crystal's structure and ground state.", "Nearly all the compounds of Po from which the hull is built are copies of like elements' compounds, so a missing competing phase is likelier than usual.", "Without spin–orbit coupling, the gap in r²SCAN+rVV10 of a compound of Pb, Bi or Po can be far wider than the real one, as it is in PbTe and Bi₂Te₃.", "With spin–orbit coupling a gap in r²SCAN+rVV10 is usually too narrow, so it needn't be nearer the real one than the gap without."], "caution": "Some of these results are doubtful; see the notes after them.", "values": {"electron_mass_mₑ": 0.21, "electron_density_of_states_mass_mₑ": 0.2, "effective_density_of_conduction_states_at_300_K_per_cm3": 2.3e+18, "conduction_bottom_at": "Γ", "distance_to_the_next_conduction_band_eV": 0.67, "hole_mass_mₑ": 3.3, "hole_masses_by_direction_mₑ": {"in the ab plane": 4.1, "along c": 2.3}, "hole_density_of_states_mass_mₑ": 7.6, "effective_density_of_valence_states_at_300_K_per_cm3": 5.3e+20, "valence_top_at": "Γ", "distance_to_the_next_valence_band_eV": 0.0}, "structure": {"cell": {"a": 7.611, "c": 10.77}, "sites": [["In", "8b", 0, 0.2272, 0], ["Po", "4a", 0, 0, 0.5728], ["S", "8b", 0, 0.2576, 0.2288]], "relaxed_in": "r²SCAN+rVV10", "starting_structure": "a guess, made by putting other elements into another crystal's structure, with its cell estimated from like compounds, by learned potentials and a fit to DFT's volumes"}, "ground_state": {"method": "r²SCAN+rVV10", "program": "dft", "energy_above_hull_meV_per_atom": 24, "magnetic_order": "none"}, "notes_on_the_results": {"notes": ["Two bands meet at the valence top, to within 5 meV."], "on_the_method": {"known_error": "We have no test on bands as narrow as its holes', whose masses depend strongly on the functional, and whose real carriers often hop as small polarons."}}, "run_times": {"this_property": ["r²SCAN+rVV10 single point with band energies (10 atoms, 3×3×3 k-mesh, bands at 27 k-points): 22 s on 4 vCPUs (AMD EPYC).", "r²SCAN+rVV10 single point with band energies, 5 runs (10 atoms, 3×3×3 k-mesh): from 16 s (bands at 179 k-points) to 34 s (bands at 154 k-points) on 16 vCPUs, summing to 2.2 min.", "BoltzTraP2, band interpolation and Boltzmann transport (10 atoms, 3 bands, 435 irreducible k-points): 11 s on 4 vCPUs (Intel Xeon).", "Together these used 38 vCPU-minutes."]}}